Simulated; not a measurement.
{"formula": "Sc6FeCo", "space_group": "I4/mmm", "property": "magnetic ground state among collinear orders", "method": {"name": "r²SCAN", "program": "dft", "known_error": "On metals of V to Ni other than oxides and halides in our tests, it told rightly whether a magnet has a net moment or is an antiferromagnet in 82 of 96, made strong magnets' net moments 14% too large on average, and gave moments to 13 of 22 that have no magnetic order. Its competing phases and elements may have used any of our builds. Put on one zero, their energies agreed within 0.13 meV per atom in nine of ten, but about one magnetic run in fifty ended in another state."}, "notes": ["The moments are spins alone, and a site's is that within a sphere whose radius is about 0.4 of its atom's shortest bond.", "A label such as Sc1 counts that element's sites, in the structure's order.", "The polarisation is averaged over about 0.1 eV.", "Moments that are too large can reverse the polarisation's sign, as they do in iron.", "r²SCAN puts the magnetic metals Cr, Fe and Co too low in energy beside many of their compounds, so one that has been made can seem unstable, most of all where that element is among its competing phases.", "In our tests r²SCAN made most magnetic metals' net moments too large, a few by over half. A weak moment can be several times too large, and even a large one may not be real."], "caution": "Some of these results are doubtful; see the notes after them.", "structure": {"cell": {"a": 4.57, "c": 15.751}, "sites": [["Sc", "4e", 0, 0, 0.2483], ["Sc", "8g", 0, 0.5, 0.0943], ["Fe", "2a", 0, 0, 0], ["Co", "2b", 0, 0, 0.5]], "relaxed_in": "r²SCAN", "starting_structure": "a calculated one from the Alexandria database"}, "values": {"magnetic_order": "ferromagnetic", "kind_of_order_is_decided_in_this_method": true, "net_moment_μB_per_formula_unit": 3.13, "magnetisation_T": 0.22, "site_moments_μB": {"Sc1": 0.55, "Sc2": -0.17, "Fe": 1.62, "Co": 1.34}, "spin_polarisation_at_fermi_level_percent": 67, "list_of_orders": [{"order": "parallel spins", "energy_meV_per_magnetic_atom": 0}, {"order": "spins opposed in none of the Sc1–Sc1 pairs at 3.23 Å, half of the Fe–Sc1 pairs at 3.91 Å and half of the Co–Sc1 pairs at 3.96 Å", "energy_meV_per_magnetic_atom": 67}, {"order": "another order (no moment on Sc)", "energy_meV_per_magnetic_atom": 142}]}, "ground_state": {"method": "r²SCAN", "program": "dft", "energy_above_hull_meV_per_atom": 69}, "notes_on_the_results": {"notes": ["By their coarse meshes of k-points, the list's energies can be several meV off.", "This is the lowest state found from 17 collinear starts. The list's distances and energies, per Fe or Co atom, are from rougher runs with fewer k-points, on the structure relaxed from parallel spins. With the two compared states relaxed and with the full k-points, the best other state lies 52 meV per Fe or Co atom higher. The list leaves out further states, from +151 up.", "It isn't a half-metal: the minority spin has a gap of 0.06 eV, but the Fermi level lies 0.21 eV below it."]}}